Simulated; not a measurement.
{"subject": "A step of wet etching: the Si–Si bond of Si(SiH₃)(OH)₂–SiH₃, attacked in water by HF, with no further water molecules", "context": "The cluster is a free molecule that stands for one site of silicon, with no lattice to hold it. The etchant is met in dilute HF. Clusters and etchants are crossed systematically, so this needn't be a workable etch, and one step's rate isn't a film's etch rate.", "cluster_smiles": "O[Si:1](O)([SiH3])[SiH3:2]", "etchant_smiles": "[FH:3]", "numbered_atoms": "1 is the centre, 2 leaves it, and 3 or an atom like it attacks. Protons on N, O, S and halogens are free to move, so the names are of the starting forms.", "total_charge": 0, "method": {"search": "A learned potential (OrbMol-v2), with a correction for the solvent that we fitted to DFT, searched at random for the complexes, intermediates and saddles, with protons passing directly or by way of the other molecules. It kept only paths on which the named etchant breaks the named bond, though a water may bind the centre too, and which leave the cluster's other bonds whole. So an attack by another of the molecules, on another bond or on a capping group may be faster. Most of that search ran on a quicker network that we taught to copy the potential, which then refined the lowest. All structures are closed shells, so no path by way of radicals, or of the solid's own electrons and holes, was searched.", "structures_and_vibrations": "B3LYP-D4 in PySCF, in a C-PCM continuum of water with SMD's radii (but at least 2 Å for metals), then converged the lowest candidates, followed each saddle downhill to both its ends by relaxations in short steps, and gave the vibrations, by differences of its forces. Its basis is def2-SVP on H to F, and def2-TZVP on heavier atoms without the main groups' f functions, with diffuse functions on N, chalcogens and halogens. Every structure, vibration and energy here is from DFT or beyond. ", "energies": "Final energies are single points by PySCF, in the def2-TZVPD basis with density fitting, in SMD's continuum of water at 25 °C, with SMD18's radii for Br and I and at least 2 Å for each metal. Elements past Kr have def2's scalar-relativistic core potentials, and there is no other relativity, no spin–orbit coupling and no counterpoise correction. The second continuum is C-PCM, with 1.2 times the van der Waals radii (1.32 Å for H, and at least 2.4 Å for metals) and no surface tensions. The values in a vacuum are on the same structures. There most ions with two or more negative charges don't bind their last electrons, which only the basis holds in. CCSD(T) is a composite estimate of its basis limit in a vacuum, with ωB97M-V's solvation energy added: Hartree–Fock in quadruple zeta, MP2's correlation extrapolated from triple and quadruple zeta (both by PySCF), and Psi4's DLPNO-CCSD(T) less its local MP2 in triple zeta, with its normal cut-offs, but for a tight one on pairs and looser ones on triples. The bases are jun-cc-pV(n+d)Z for H, B to F and Al to Cl, cc-pwCVnZ for the d block, and aug-cc-pwCVnZ less its highest diffuse shell for the heavier p block, with core potentials from Cu on. The d block's outer cores and the heavier p block's d shells are correlated, and other cores are frozen. On 14 small reactions of ours, the local approximation was 0.014 eV (0.6% of their mean size) from canonical CCSD(T) on average, and at most 0.04 eV (3%), and bound every complex a little too weakly.", "charges_and_bond_orders": "Charges, Wiberg's bond orders (both in intrinsic atomic orbitals) and frontier levels are ωB97M-V's in SMD. Atoms are numbered by their lines in that point's own structure, and angles are in degrees.", "free_energies": "A free energy adds to each method's energy the zero-point and thermal terms of a rigid rotor and harmonic oscillator, with Grimme's free-rotor entropy for soft modes, at 1 mol/L. Each state is the lowest arrangement that was found for it, with no symmetry number or entropy of conformers, so values are for one bond. Changes of conformer and of hydrogen bonds, the moves of protons away from an intermediate's centre or within the reactants' and products' complexes, and a metal's uptake of water are all taken to be fast.", "barriers_and_rates": "The barrier is the largest rise in free energy along the path, from the separate reactants, their complex, or any intermediate that is reached before that rise's top. B3LYP-D4, with estimated thermal terms, judges which minima off the path are so reached. But where such a minimum seemed deep enough to raise the barrier, and its way in lay within about 30 kJ/mol of that top, ωB97M-V at 25 °C settles it for all methods. Every method's barrier is along the path that is lowest by ωB97M-V, which needn't be its own lowest. Rates are Eyring's, with no tunnelling or recrossing. The continuum is that of pure water at 25 °C at every temperature, which is a rough stand-in for a hot or concentrated bath, and its own entropy is counted in the energy. Bringing molecules together costs a gas's entropy here, so a barrier from the separate reactants probably grows too fast with temperature, by roughly 15 kJ/mol in 100 K, and these rates give no reliable activation energy."}, "known_errors": "These calculations missed their check against measurements, in every method. On 31 measured rates of molecules in water, ωB97M-V's barriers are 13 kJ/mol (17%) off on average, which is over a hundredfold in rate. It orders 49 of 53 clearly different pairs of molecules' rates rightly, but its differences are about as far off as the measured ones are large. Against 19 etch rates of Si, Ge and their compounds, each taken as one site's barrier, it's 27 kJ/mol (30%) off, and orders only 16 of 21 clear pairs rightly, so it doesn't predict selectivities. Its 22 activation energies are 30 kJ/mol (51%) too low on average. No molecule tested an oxidation, fluoride's attack on Si, or any bond of Si or Ge but Si–O, and nothing tested HfO₂, ZrO₂, a low-k film or any III–V compound but AlN. For Si–Si and Si–H bonds, ωB97M-V's barriers are 4 kJ/mol (5%) off on average against five etch rates of silicon, in baths with no oxidant. In our own tests, three new searches in place of the one, with an earlier and less thorough way of following them up, moved 102 barriers by 4 kJ/mol (6%) on average, 13 of them by over 10, and by at most 26. Converging and vibrating the structures again in a triple-zeta basis on every atom moved 21 smaller cases' barriers by 1.2 kJ/mol (1.4%) on average, and by at most 4. The forces leave out the grid's response. Adding it, on a finer grid, moved 34 structures' free energies by 0.3 kJ/mol on average (0.4% of a typical barrier), and by at most 3.", "separate_reactants": {"about": "The zero of every level is the cluster alone at 1 mol/L, and the etchant together with its waters at 1 mol/L, each in the continuum.", "cluster": {"centre": "Si2", "centre's_charge": 1.08, "centre's_neighbours": [{"atoms": "Si2–Si5", "group": "SiH₃, which leaves", "length_ang": 2.353, "bond_order": 0.93, "charge": 0.33}, {"atoms": "Si2–O1", "group": "OH", "length_ang": 1.664, "bond_order": 0.75, "charge": -0.91, "hydrogen_bonds_accepted": 0, "angle_from_the_leaving_atom": 111}, {"atoms": "Si2–O3", "group": "OH", "length_ang": 1.664, "bond_order": 0.75, "charge": -0.91, "hydrogen_bonds_accepted": 0, "angle_from_the_leaving_atom": 104}, {"atoms": "Si2–Si4", "group": "SiH₃", "length_ang": 2.353, "bond_order": 0.93, "charge": 0.33, "angle_from_the_leaving_atom": 115}], "highest_filled_eV": -9.265, "lowest_empty_eV": 0.773}, "etchant_with_its_waters": {"molecules": "HF", "highest_filled_eV": -14.328}}, "mechanism": "direct: no adduct of the new group was found to lie on the path", "lowest_path_found": [{"point": "the reactants' complex", "molecules": "Si₃H₈O₂ + HF", "free_energy_at_25_C_kJ_per_mol": {"ωB97M-V": 5.4, "PBE0-D3(BJ)": 1.7, "r²SCAN-D4": 1.4, "LC-ωPBE-D3(BJ)": 4.2, "CCSD(T)": 6.8, "ωB97M-V in C-PCM": 4.5}, "energy_without_thermal_terms_by_ωB97M-V_kJ_per_mol": -29.0, "centre": "Si2", "centre's_charge": 1.06, "centre's_neighbours": [{"atoms": "Si2–Si5", "group": "SiH₃, which leaves", "length_ang": 2.354, "bond_order": 0.94, "charge": 0.34}, {"atoms": "Si2–O1", "group": "OH", "length_ang": 1.687, "bond_order": 0.7, "charge": -0.84, "hydrogen_bonds_accepted": 1, "angle_from_the_leaving_atom": 104}, {"atoms": "Si2–O3", "group": "OH", "length_ang": 1.658, "bond_order": 0.77, "charge": -0.9, "hydrogen_bonds_accepted": 0, "angle_from_the_leaving_atom": 112}, {"atoms": "Si2–Si4", "group": "SiH₃", "length_ang": 2.351, "bond_order": 0.94, "charge": 0.35, "angle_from_the_leaving_atom": 116}]}, {"point": "saddle 1", "what": "Between the two ends of its descents, Si2–F6 forms, Si2–Si5 breaks and H15 moves from F6 to Si5.", "unstable_mode_per_cm": "1116i", "that_mode_mostly_changes": ["F6–H15", "Si5–H15"], "free_energy_at_25_C_kJ_per_mol": {"ωB97M-V": 152.6, "PBE0-D3(BJ)": 151.3, "r²SCAN-D4": 132.9, "LC-ωPBE-D3(BJ)": 157.1, "CCSD(T)": 168.3, "ωB97M-V in C-PCM": 154.5}, "energy_without_thermal_terms_by_ωB97M-V_kJ_per_mol": 123.0, "centre": "Si2", "centre's_charge": 1.3, "centre's_neighbours": [{"atoms": "Si2–Si5", "group": "SiH₄, which leaves", "length_ang": 2.654, "bond_order": 0.38, "charge": 0.5}, {"atoms": "Si2–O1", "group": "OH", "length_ang": 1.636, "bond_order": 0.79, "charge": -0.89, "hydrogen_bonds_accepted": 0, "angle_from_the_leaving_atom": 112}, {"atoms": "Si2–O3", "group": "OH", "length_ang": 1.64, "bond_order": 0.77, "charge": -0.88, "hydrogen_bonds_accepted": 0, "angle_from_the_leaving_atom": 86}, {"atoms": "Si2–Si4", "group": "SiH₃", "length_ang": 2.33, "bond_order": 0.93, "charge": 0.4, "angle_from_the_leaving_atom": 115}, {"atoms": "Si2–F6", "group": "F", "length_ang": 2.414, "bond_order": 0.13, "charge": -0.69, "hydrogen_bonds_accepted": 1, "angle_from_the_leaving_atom": 73}], "other_changing_bonds": [{"atoms": "Si5–H15", "length_ang": 1.739, "bond_order": 0.45}, {"atoms": "F6–H15", "length_ang": 1.318, "bond_order": 0.2}]}, {"point": "the products' complex", "molecules": "Si₂H₅O₂F + SiH₄", "free_energy_at_25_C_kJ_per_mol": {"ωB97M-V": -138.1, "PBE0-D3(BJ)": -116.4, "r²SCAN-D4": -134.6, "LC-ωPBE-D3(BJ)": -123.8, "CCSD(T)": -131.9, "ωB97M-V in C-PCM": -136.0}, "energy_without_thermal_terms_by_ωB97M-V_kJ_per_mol": -168.1, "centre": "Si2", "centre's_charge": 1.6, "centre's_neighbours": [{"atoms": "Si2–Si5", "group": "SiH₄, which leaves", "length_ang": 4.144, "bond_order": 0, "charge": 0.57}, {"atoms": "Si2–O1", "group": "OH", "length_ang": 1.635, "bond_order": 0.77, "charge": -0.9, "hydrogen_bonds_accepted": 0}, {"atoms": "Si2–O3", "group": "OH", "length_ang": 1.635, "bond_order": 0.77, "charge": -0.91, "hydrogen_bonds_accepted": 0}, {"atoms": "Si2–Si4", "group": "SiH₃", "length_ang": 2.342, "bond_order": 0.91, "charge": 0.3}, {"atoms": "Si2–F6", "group": "F", "length_ang": 1.627, "bond_order": 0.6, "charge": -0.59, "hydrogen_bonds_accepted": 0}]}], "barrier": {"at_25_C_kJ_per_mol": {"ωB97M-V": 152.6, "PBE0-D3(BJ)": 151.3, "r²SCAN-D4": 132.9, "LC-ωPBE-D3(BJ)": 157.1, "CCSD(T)": 168.3, "ωB97M-V in C-PCM": 154.5}, "range_over_the_methods_kJ_per_mol": 35.4, "that_range_as_percent_of_ωB97M-V's_barrier": 23, "by_ωB97M-V_it_runs": "from the separate reactants to saddle 1", "its_parts_by_ωB97M-V_kJ_per_mol": {"energy_in_a_vacuum": 116.0, "the_continuum": 7.0, "zero_point_energy": -1.8, "thermal_enthalpy": -2.8, "minus_T_times_entropy": 34.2}, "the_same_rise_by_the_structures'_B3LYP-D4_kJ_per_mol": 155.3}, "rates": [{"celsius": 25, "barrier_by_ωB97M-V_kJ_per_mol": 152.6, "log10_of_the_rate_per_second_with_1_mol_per_L_of_etchant": {"ωB97M-V": -13.9, "PBE0-D3(BJ)": -13.7, "r²SCAN-D4": -10.5, "LC-ωPBE-D3(BJ)": -14.7, "CCSD(T)": -16.7, "ωB97M-V in C-PCM": -14.3}, "log10_of_the_dilute_rate_constant_from_the_separate_reactants_by_ωB97M-V_L_per_mol_s": -13.9}, {"celsius": 80, "barrier_by_ωB97M-V_kJ_per_mol": 158.8, "log10_of_the_rate_per_second_with_1_mol_per_L_of_etchant": {"ωB97M-V": -10.6, "PBE0-D3(BJ)": -10.4, "r²SCAN-D4": -7.7, "LC-ωPBE-D3(BJ)": -11.3, "CCSD(T)": -12.9, "ωB97M-V in C-PCM": -10.9}}], "net_reaction": {"about": "That bond's reaction with the neutral reagent, between separate molecules in the continuum with no explicit water, each at 1 mol/L but for water, which is pure. Against eight measured equilibria, ωB97M-V's net reactions are 28 kJ/mol (109%) too favourable for the four in which HF replaces a borate's OH, and 6 (47%) off on average for the rest. Against the NBS tables (Wagman et al., J. Phys. Chem. Ref. Data 11, Suppl. 2, 1982), ωB97M-V in SMD hydrates a lone HF 14 kJ/mol (43%) too weakly, and a water 4 kJ/mol (16%) too strongly, which by itself makes the side with HF too high.", "smiles": "F + O[Si](O)([SiH3])[SiH3] >> O[Si](O)(F)[SiH3] + [SiH4]", "free_energy_at_25_C_kJ_per_mol": {"ωB97M-V": -163.4, "PBE0-D3(BJ)": -140.1, "r²SCAN-D4": -158.7, "LC-ωPBE-D3(BJ)": -147.7, "CCSD(T)": -158.3, "ωB97M-V in C-PCM": -165.0}, "energy_without_thermal_terms_by_ωB97M-V_kJ_per_mol": -156.4}, "other_saddles_or_held_points": {"about": "These are the structures' own B3LYP-D4 energies, with no thermal terms, above the reactants' complex. None is on the paths above.", "list": [{"between": ["the reactants' complex", "an adduct"], "is_a_saddle": true, "energy_kJ_per_mol": 81.1, "changing_bonds_ang": ["O–H 1.02", "Si–F 2.26", "F–H 1.53"]}, {"between": ["the products' complex", "an intermediate with the bond broken and nothing in its place"], "is_a_saddle": true, "energy_kJ_per_mol": 113.9, "changing_bonds_ang": ["Si–F 2.58", "O–H 1.12", "F–H 1.27"]}, {"between": ["the reactants' complex", "an intermediate with the bond broken and nothing in its place"], "is_a_saddle": true, "energy_kJ_per_mol": 174.4, "changing_bonds_ang": ["Si–Si 2.67", "Si–H 1.68", "F–H 1.73", "F–H 1.42"]}]}, "starts_in_the_search": 13684, "series": ["Si–SiH₃, with OH or SiH₃ on the centre, in which what changes is the number of SiH₃ groups on the centre", "Si(SiH₃)–SiH₃, with H or OH on the centre, in which what changes is the number of OH groups on the centre", "Si(SiH₃)–SiH₃, with OH or F on the centre, in which what changes is the number of F groups on the centre", "M(OH)₂ with two M′H₃ groups, one of which leaves, in which what changes is the elements M and M′", "Si(SiH₃)(OH)₂–SiH₃ with each etchant"], "structures_ang": {"the separate cluster": ["O -1.272 -1.494 0.429", "Si -0.250 -0.180 0.429", "O -0.117 0.490 1.946", "Si -1.259 1.321 -1.077", "Si 1.951 -0.820 -0.104", "H -1.014 -2.288 0.924", "H -0.899 0.903 2.347", "H -2.605 1.724 -0.587", "H -0.422 2.542 -1.217", "H -1.409 0.693 -2.417", "H 2.867 0.349 -0.034", "H 1.998 -1.378 -1.482", "H 2.433 -1.861 0.844"], "the reactants' complex": ["O 0.684 1.093 0.942", "Si 0.260 -0.371 0.219", "O 1.474 -1.484 0.413", "Si -1.589 -1.302 1.332", "Si -0.063 0.197 -2.043", "F 1.403 3.245 -0.120", "H 0.764 1.145 1.909", "H 1.128 2.409 0.299", "H -1.261 -1.531 2.764", "H -2.745 -0.373 1.242", "H -1.959 -2.597 0.703", "H -1.080 1.274 -2.160", "H 1.214 0.665 -2.645", "H -0.537 -1.000 -2.784", "H 2.308 -1.371 -0.070"], "saddle 1": ["O -0.334 -1.786 1.189", "Si 0.113 -0.719 0.033", "O -0.297 -1.400 -1.401", "Si 2.290 0.098 -0.118", "Si -1.789 1.065 -0.464", "F 0.115 0.852 1.866", "H -0.256 -1.480 2.108", "H -1.093 -1.950 -1.496", "H 2.216 1.542 -0.443", "H 3.029 -0.618 -1.189", "H 2.957 -0.110 1.188", "H -2.301 2.186 0.359", "H -1.215 1.551 -1.737", "H -2.826 0.030 -0.667", "H -0.609 0.741 0.770"], "the products' complex": ["O 1.256 -2.880 -0.135", "Si 0.795 -1.317 -0.005", "O 2.152 -0.590 0.542", "Si -0.113 -0.407 -1.962", "Si -1.131 2.044 1.469", "F -0.335 -1.219 1.163", "H 0.644 -3.533 -0.509", "H -2.021 1.311 0.538", "H 0.784 -0.733 -3.099", "H -1.455 -0.994 -2.207", "H -0.231 1.066 -1.832", "H -1.310 1.530 2.848", "H 0.281 1.864 1.050", "H -1.465 3.490 1.434", "H 2.149 0.366 0.706"]}, "run_times": ["search by a learned potential (OrbMol-v2) plus a model of solvation, 2 runs (13 to 15 atoms): 25 to 914 s each on 16 vCPUs (AMD EPYC).", "convergence of saddles, with the descents to their ends, by B3LYP-D4 in C-PCM water, in PySCF, 5 runs (15 atoms): 182 to 405 s each on 4 vCPUs (AMD EPYC, Intel Xeon).", "relaxation of the lowest candidates by B3LYP-D4 in C-PCM water, in PySCF, 6 runs (2 to 15 atoms): 12 to 268 s each on 4 vCPUs (AMD EPYC, Intel Xeon).", "vibrations by B3LYP-D4 in C-PCM water, in PySCF, 3 runs (15 atoms): 137 to 213 s each on 16 vCPUs (AMD EPYC).", "def2-TZVPD single points in PySCF, in four functionals in SMD water, and in ωB97M-V also in C-PCM and a vacuum, 8 runs (2 to 15 atoms): 11 to 328 s each on 4 vCPUs (AMD EPYC, Intel Xeon).", "vibrations by B3LYP-D4 in C-PCM water, in PySCF, 4 runs (2 to 13 atoms): 7 to 368 s each on 4 vCPUs (AMD EPYC).", "search by a learned potential (OrbMol-v2) plus a model of solvation, 3 runs (2 to 10 atoms): 11 to 263 s each on 4 vCPUs (AMD EPYC)."]}